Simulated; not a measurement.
{"material": "amorphous As₄₀Ge₂₀Se₄₀", "nominal_atomic_percent": {"As": 40.0, "Ge": 20.0, "Se": 40.0}, "how_its_cells_were_made": "A learned potential (a NEP) cooled 6 melts of about 100 atoms (starting temperature 1200 K) at 0.7 K/ps, under 0.3 GPa, and another, PET-MAD, annealed them. VASP, in r²SCAN+rVV10 without spin, then relaxed each glass's atoms and volume at 0 K. The melts were cooled under a load, which was chosen to bring six trial glasses near their measured densities. So fast a quench leaves more disorder than a real glass has, and the composition may really crystallise or unmix.", "cells": 6, "density": {"method": "The volume that VASP's r²SCAN+rVV10 gave after the learned potential's quench.", "known_error": "It was about 4% under the measured density in 32 chalcogenide glasses and films.", "g_per_cm3": 4.51}, "thermal_conductivity": {"method": "Calculated by the harmonic theory of Allen and Feldman, in r²SCAN+rVV10 without spin, by our plane-wave PAW DFT code. That relaxed each cell's atoms again at its volume, to 0.003 eV/Å, and found its force constants by perturbation theory, at 300 eV and Γ. They were interpolated to 4×4×4 wavevectors, with the long-ranged forces of the Born charges. Those forces are left out in cell 4, where the filled and empty levels at that k-point, which may be a defect's, lie within 0.5 eV, and the levels there are smeared by 0.05 eV. A mode's diffusivity sums its couplings to the others by the heat flux, and we gave that sum's delta function a Gaussian's standard deviation of 0.43 to 0.44 meV, which is four spacings of the lower half of the modes. The modes have Bose–Einstein statistics, and the structure is frozen at every temperature. Anharmonicity, the long free paths of sound waves, any electrons' heat and a film's interfaces are left out.", "known_error": "It usually reads low, and it failed its check on changes. For about 35 chalcogenide glasses and films at room temperature, it gave a median of about 0.75 of the measured value, and 0.6 to 1.15 for eight in ten. Most bulk selenides read about 0.7, as did Ge₂Sb₂Te₅, the best-measured film, while one laboratory's films and two Te-rich glasses mostly read high. It followed the changes among bulk Ge–Ga–Se glasses, but among like tellurides it did worse than assuming none. Other temperatures are unchecked, and many such glasses soften or crystallise below 600 K.", "numerical_tests": "In tests on about ten chalcogenide cells, another k-point moved the value at 300 K by up to 4%, and the recommended 500 eV by about 1% at most. Leaving out the Born charges' forces lowered it by 2 to 6%. VASP's force constants, with our own sum, gave 7% more in one cell. Twice the atoms moved GeSe₂'s by −1 ± 3%.", "at_300_k_w_per_m_k": 0.165, "its_standard_error_over_the_cells": 0.002, "by_cell_at_300_k_w_per_m_k": {"1": 0.165, "2": 0.157, "3": 0.164, "4": 0.166, "5": 0.168, "6": 0.168}, "thermal_diffusivity_at_300_k_mm2_per_s": 0.118, "by_temperature_w_per_m_k": {"100 K": 0.147, "150 K": 0.157, "200 K": 0.161, "250 K": 0.163, "300 K": 0.165, "400 K": 0.166, "500 K": 0.167, "600 K": 0.167}}, "minimum_thermal_conductivity": {"method": "Cahill and Pohl's formula, for comparison, with the speeds of sound from Voigt's averages of VASP's r²SCAN+rVV10 elastic constants. For those a learned potential proposed how the ions follow a strain.", "known_error": "It reads high. For about 35 chalcogenides, the value at 300 K was a median 1.3 times the measured one, and 1.1 to 2.1 for eight in ten. Such cells' Young's moduli average about 14% under the measured ones, so the speeds are probably a little low.", "longitudinal_and_transverse_speeds_km_per_s": [2.61, 1.43], "at_300_k_w_per_m_k": 0.32, "at_high_temperature_w_per_m_k": 0.33}, "thermodynamics": {"method": "Our harmonic sums over the same r²SCAN+rVV10 modes of our DFT code, at constant volume.", "known_error": "They weren't checked against measurements. They leave out anharmonicity, expansion, the glass transition and the configurational entropy.", "heat_capacity_j_per_g_k": {"100 K": 0.219, "150 K": 0.267, "200 K": 0.29, "250 K": 0.303, "300 K": 0.31, "400 K": 0.317, "500 K": 0.321, "600 K": 0.323}, "vibrational_entropy_at_300_k_j_per_k_and_mole_of_atoms": 39.0, "zero_point_energy_mev_per_atom": 28.3}, "vibrations": {"method": "Our sums over the same harmonic r²SCAN+rVV10 modes and Allen–Feldman diffusivities of our DFT code, with the cells pooled. A participation ratio is 1 where all atoms share a mode's energy equally.", "known_error": "They weren't checked against measurements. In four cells of various glasses, VASP's wavenumbers agreed within about 5 cm⁻¹ (root mean square). So small a cell describes the lowest band poorly, and overstates a localised mode's participation ratio.", "columns": ["per cent of the modes", "their mean diffusivity in mm²/s", "per cent of the conductivity at 300 K", "their mean participation ratio at Γ", "per cent of the infrared intensity at Γ, by the Born charges of cells 1, 2, 3, 5 and 6"], "by_wavenumber_per_cm": {"0 to 20": [1.5, 0.623, 8.3, 0.24, 0.6], "20 to 40": [7.0, 0.327, 20.4, 0.46, 0.9], "40 to 60": [9.4, 0.246, 20.7, 0.46, 1.2], "60 to 80": [10.5, 0.191, 17.8, 0.46, 2.4], "80 to 100": [9.5, 0.147, 12.3, 0.46, 2.7], "100 to 120": [8.3, 0.104, 7.6, 0.41, 3.5], "120 to 140": [5.9, 0.065, 3.4, 0.3, 2.2], "140 to 160": [2.4, 0.02, 0.4, 0.13, 1.9], "160 to 180": [2.5, 0.018, 0.4, 0.11, 3.3], "180 to 200": [4.7, 0.02, 0.8, 0.12, 5.9], "200 to 220": [6.5, 0.023, 1.2, 0.16, 11.3], "220 to 240": [9.5, 0.029, 2.2, 0.19, 19.9], "240 to 260": [9.3, 0.033, 2.5, 0.21, 17.7], "260 to 280": [7.3, 0.024, 1.4, 0.14, 13.4], "280 to 300": [3.9, 0.015, 0.5, 0.09, 8.6], "300 to 320": [1.8, 0.007, 0.1, 0.05, 4.5]}}, "dielectric_response": {"method": "Perturbation theory in r²SCAN+rVV10 by our DFT code, on one shifted k-point, with the ions' part from the harmonic modes at Γ. One soft mode can dominate that part in a cell, so these are medians over cells 1, 2, 3, 5 and 6.", "known_error": "These weren't checked against measurements, and defect levels in a quenched cell's gap can inflate them. In 99 chalcogenide cells the electronic constant was a median 6% above that of a method in VASP, and the static one 9%. In cells 2, 3, 5 and 6, the program warned that the k-points may be too few for this response.", "electronic_dielectric_constant": 9.39, "static_dielectric_constant": 12.5, "mean_born_charges_e": {"As": 0.31, "Ge": 2.21, "Se": -1.42}}, "run_times": ["r²SCAN+rVV10 relaxation, perturbation theory with a field and Allen–Feldman sums in our DFT code, 5 runs (100 atoms): 880 to 1,080 s each on 16 vCPUs (AMD EPYC).", "r²SCAN+rVV10 relaxation, perturbation theory and Allen–Feldman sums in our DFT code (100 atoms): 999 s on 16 vCPUs (AMD EPYC)."]}